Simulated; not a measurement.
{"title": "Pb in place of Si, by its depth in Si(001)-2×1, calculated in a cell of four dimers", "sort": "surface segregation", "process": "epitaxy on Si from the vapour, or its doping, pretreatment or contamination", "equation": "Pb (deep) + Si (shallow) → Pb (shallow) + Si (deep)", "surface": "Si(001)-2×1, calculated in a cell of four dimers: rows of dimers, four to a cell. It is clean.", "series": [{"series": "surface segregation, as the dopant changes (crystal: Si; face: (001)-2×1 in a cell of four dimers; cover: none)", "what_changes": "the dopant", "here": "Pb"}, {"series": "surface segregation, as the face changes (dopant: Pb; crystal: Si; cover: none)", "what_changes": "the face", "here": "(001)-2×1 in a cell of four dimers"}], "method": {"slab": "The slab has 14 atomic layers, and was built at the bulk's r²SCAN+rVV10 lattice constants. Its lowest two layers are held, as is the underside's ending of H. The top's reconstruction and cover were chosen, and weren't tested against others. The dopant was relaxed from the lattice's sites. No other form, such as an interstitial, was searched for. For this record DFT relaxed all but the 32 held atoms of the slab's 128 (PbSi₁₁₁H₁₆), in a periodic cell of 10.87 by 10.87 Å at 90° (1.18 nm²) that is 32.5 Å high.", "dft": "Plane-wave PAW DFT in our DFT code, with a cutoff of 510 eV (around which the plane waves fade out), a 2×2 mesh of k-points shifted from Γ by 0.5 and 0.5 of a step, Gaussian smearing of 0.02 eV and a dipole correction. Structures were converged on r²SCAN+rVV10's own forces, to 0.03 eV/Å unless a doubt says otherwise, by our optimiser, in which a learned potential only chooses the next point. Each energy is then a single point with a search for lower electronic states, magnetic ones included. The values in HSE06-D3(BJ), rev-vdW-DF2 and RPBE are such single points on r²SCAN+rVV10's structures, and not those methods' own minima or saddles. RPBE has no dispersion term, so can put a state that dispersion binds, as it does a large adsorbed molecule, far too high.", "search": "Each slab was relaxed by DFT from the built lattice, with no search for rebuilt forms, so a lower form may exist."}, "known_errors": ["This sort of step missed our check against measurements. Against 6 measured segregation enthalpies on Si(001) and Ge(001), r²SCAN+rVV10 was off by 0.29 eV on average (53% of their mean size), and too low in 4. On the same structures the error was 0.30 eV (53%) in HSE06-D3(BJ), 0.26 eV (47%) in rev-vdW-DF2, 0.28 eV (51%) in RPBE. Of 9 differences over 0.3 eV between those cases, r²SCAN+rVV10 had the right sign in 8, and was off by 0.39 eV (72%) on average. The references are all one laboratory's, from growth that may not have reached equilibrium, and no compound was checked.", "On our structures, mostly of non-metals, VASP's single points repeated 133 of r²SCAN+rVV10's barriers to 0.008 eV on average (1% of their mean size), and 159 reaction energies to 0.012 eV (1%). A finer k-mesh moved such values by under 0.01 eV on average (under 1%), and by 0.17 eV at most.", "Segregation energies can depend more on the k-mesh than that average, where the dopant gives a carrier. A dopant can also give its carrier to the surface's own states, and its energy then needn't have levelled off by the deep reference's layer.", "Energies are electronic ones, extrapolated to no smearing, with no zero-point, thermal or entropy terms and no spin–orbit coupling. They hold for this slab and coverage, and the slab's size wasn't varied for this case."], "values": [{"quantity": "segregation energy to the top atomic layer", "definition": "The neutral slab's energy with the Pb atom there, less that with it in the ninth atomic layer, so it's negative where the shallower site is favoured. There is one Pb atom to 118 Å² of the face, so neither state is the dilute bulk's.", "eV": {"r²SCAN+rVV10": -1.74, "HSE06-D3(BJ)": -1.64, "rev-vdW-DF2": -1.82, "RPBE": -1.91}, "agreement": "The slab's 3 methods with dispersion agree on the sign, and span 0.18 eV, or 10% of r²SCAN+rVV10's value. RPBE, without dispersion, has the same sign as r²SCAN+rVV10."}, {"quantity": "segregation energy to the second atomic layer", "definition": "As for the value before, at this site.", "eV": {"r²SCAN+rVV10": -0.51, "HSE06-D3(BJ)": -0.34, "rev-vdW-DF2": -0.62, "RPBE": -0.65}, "agreement": "The slab's 3 methods with dispersion agree on the sign, and span 0.28 eV, or 55% of r²SCAN+rVV10's value. RPBE, without dispersion, has the same sign as r²SCAN+rVV10."}, {"quantity": "segregation energy to the third atomic layer (between the dimer rows)", "definition": "As for the value before, at this site.", "eV": {"r²SCAN+rVV10": -0.42, "HSE06-D3(BJ)": -0.37, "rev-vdW-DF2": -0.43, "RPBE": -0.45}, "agreement": "The slab's 3 methods with dispersion agree on the sign, and span 0.06 eV, or 14% of r²SCAN+rVV10's value. RPBE, without dispersion, has the same sign as r²SCAN+rVV10."}, {"quantity": "segregation energy to the third atomic layer (under a dimer row)", "definition": "As for the value before, at this site.", "eV": {"r²SCAN+rVV10": -0.23, "HSE06-D3(BJ)": -0.04, "rev-vdW-DF2": -0.27, "RPBE": -0.25}, "agreement": "The slab's 3 methods with dispersion agree on the sign, and span 0.23 eV, or 100% of r²SCAN+rVV10's value. RPBE, without dispersion, has the same sign as r²SCAN+rVV10."}, {"quantity": "segregation energy to the fourth atomic layer (between the dimer rows)", "definition": "As for the value before, at this site.", "eV": {"r²SCAN+rVV10": -0.29, "HSE06-D3(BJ)": -0.28, "rev-vdW-DF2": -0.28, "RPBE": -0.29}, "agreement": "The slab's 3 methods with dispersion agree on the sign, and span 0.01 eV, or 3% of r²SCAN+rVV10's value. RPBE, without dispersion, has the same sign as r²SCAN+rVV10."}, {"quantity": "segregation energy to the fourth atomic layer (under a dimer row)", "definition": "As for the value before, at this site.", "eV": {"r²SCAN+rVV10": 0.09, "HSE06-D3(BJ)": 0.17, "rev-vdW-DF2": 0.06, "RPBE": 0.05}, "agreement": "The slab's 3 methods with dispersion agree on the sign, and span 0.11 eV. RPBE, without dispersion, has the same sign as r²SCAN+rVV10."}, {"quantity": "segregation energy to the sixth atomic layer", "definition": "As for the value before, at this site.", "eV": {"r²SCAN+rVV10": -0.03, "HSE06-D3(BJ)": -0.03, "rev-vdW-DF2": -0.04, "RPBE": -0.04}, "agreement": "The slab's 3 methods with dispersion agree on the sign, and span 0.01 eV."}], "notes": ["HSE06-D3(BJ)'s values are less sure, since the program warned of the state “Pb in the top atomic layer”, the state “Pb in the second atomic layer”, the state “Pb in the third atomic layer (between the dimer rows)”, the state “Pb in the third atomic layer (under a dimer row)”, the state “Pb in the fourth atomic layer (between the dimer rows)”, the state “Pb in the fourth atomic layer (under a dimer row)”, the state “Pb in the sixth atomic layer” and the state “Pb in the ninth atomic layer” (dispersion reference change)."], "states": {"about": "All of these are r²SCAN+rVV10's, unless a key names another method. An atom's number is its place in the cell, and a bonded neighbour is any atom within about 1.3 times the sum of the covalent radii, which at a saddle can be a mere contact. Bader's charges are left out where their basins were doubtful, and on a slab with covalent bonds between like atoms, where their signs can mislead. Löwdin's are on another scale, and are too positive by the electrons that their orbitals miss, as their mean shows. A slab's gap and edges are those of the whole thin slab at its k-points, surface states and underside included, so they aren't the material's own. Those points omit Γ, so they can overstate even the slab's gap, and serve only to compare states. The dipole is the whole cell's, and is positive where its positive end is on top.", "each": [{"state": "Pb in the top atomic layer", "formula": "PbSi₁₁₁H₁₆", "forms_relaxed_by_dft": 2, "bonded_neighbours_Å": {"Pb6": "Si13 2.77, Si12 2.77, Si8 2.78"}, "loewdin_charges_e": {"Pb6": 0.09, "mean of all atoms": 0.04}, "gap_eV": {"r²SCAN+rVV10": 0.44, "HSE06-D3(BJ)": 0.82}, "band_edges_from_the_vacuum_eV": {"r²SCAN+rVV10": {"highest_filled": -5.03, "lowest_empty": -4.59}, "HSE06-D3(BJ)": {"highest_filled": -5.21, "lowest_empty": -4.38}}, "dipole_e_Å": 0.01, "positions_Å": "Pb6 5.79 5.78 25.31; Si8 7.58 7.58 24.18; Si12 6.81 4.16 23.31; Si13 4.16 6.80 23.32"}, {"state": "Pb in the second atomic layer", "formula": "PbSi₁₁₁H₁₆", "forms_relaxed_by_dft": 2, "bonded_neighbours_Å": {"Pb12": "Si6 2.57, Si4 2.65, Si20 2.67, Si22 2.94"}, "loewdin_charges_e": {"Pb12": 0.19, "mean of all atoms": 0.04}, "gap_eV": {"r²SCAN+rVV10": 0.65, "HSE06-D3(BJ)": 1.0}, "band_edges_from_the_vacuum_eV": {"r²SCAN+rVV10": {"highest_filled": -5.33, "lowest_empty": -4.68}, "HSE06-D3(BJ)": {"highest_filled": -5.5, "lowest_empty": -4.5}}, "dipole_e_Å": -0.17, "positions_Å": "Si4 9.11 2.94 25.06; Si6 6.30 6.18 24.00; Pb12 6.87 3.68 23.86; Si20 5.34 2.57 21.98; Si22 8.07 5.53 21.92"}, {"state": "Pb in the third atomic layer (between the dimer rows)", "formula": "PbSi₁₁₁H₁₆", "forms_relaxed_by_dft": 2, "bonded_neighbours_Å": {"Pb20": "Si9 2.61, Si12 2.61, Si26 2.62, Si27 2.62"}, "loewdin_charges_e": {"Pb20": 0.1, "mean of all atoms": 0.04}, "gap_eV": {"r²SCAN+rVV10": 0.47, "HSE06-D3(BJ)": 0.85}, "band_edges_from_the_vacuum_eV": {"r²SCAN+rVV10": {"highest_filled": -5.26, "lowest_empty": -4.79}, "HSE06-D3(BJ)": {"highest_filled": -5.44, "lowest_empty": -4.59}}, "dipole_e_Å": -0.14, "positions_Å": "Si9 3.73 1.27 23.55; Si12 7.14 4.17 23.55; Pb20 5.44 2.72 22.21; Si26 6.86 1.25 20.57; Si27 4.01 4.19 20.57"}, {"state": "Pb in the third atomic layer (under a dimer row)", "formula": "PbSi₁₁₁H₁₆", "forms_relaxed_by_dft": 2, "bonded_neighbours_Å": {"Pb22": "Si30 2.60, Si28 2.60, Si14 2.73, Si12 2.73, Si6 3.09, Si5 3.11"}, "loewdin_charges_e": {"Pb22": 0.18, "mean of all atoms": 0.04}, "gap_eV": {"r²SCAN+rVV10": 0.51, "HSE06-D3(BJ)": 0.83}, "band_edges_from_the_vacuum_eV": {"r²SCAN+rVV10": {"highest_filled": -5.26, "lowest_empty": -4.75}, "HSE06-D3(BJ)": {"highest_filled": -5.39, "lowest_empty": -4.56}}, "dipole_e_Å": -0.23, "positions_Å": "Si5 10.15 4.83 24.13; Si6 6.16 6.04 24.13; Si12 6.82 3.90 23.65; Si14 9.50 6.97 23.65; Pb22 8.15 5.44 21.84; Si28 9.60 3.90 20.33; Si30 6.70 6.98 20.33"}, {"state": "Pb in the fourth atomic layer (between the dimer rows)", "formula": "PbSi₁₁₁H₁₆", "forms_relaxed_by_dft": 2, "bonded_neighbours_Å": {"Pb27": "Si38 2.59, Si20 2.60, Si21 2.60, Si35 2.61"}, "loewdin_charges_e": {"Pb27": 0.09, "mean of all atoms": 0.04}, "gap_eV": {"r²SCAN+rVV10": 0.43, "HSE06-D3(BJ)": 0.81}, "band_edges_from_the_vacuum_eV": {"r²SCAN+rVV10": {"highest_filled": -5.27, "lowest_empty": -4.84}, "HSE06-D3(BJ)": {"highest_filled": -5.45, "lowest_empty": -4.64}}, "dipole_e_Å": -0.14, "positions_Å": "Si20 5.56 2.59 22.25; Si21 2.59 5.56 22.26; Pb27 4.11 4.11 20.72; Si35 2.67 2.67 19.09; Si38 5.53 5.53 19.08"}, {"state": "Pb in the fourth atomic layer (under a dimer row)", "formula": "PbSi₁₁₁H₁₆", "forms_relaxed_by_dft": 2, "bonded_neighbours_Å": {"Pb30": "Si40 2.55, Si38 2.59, Si22 2.60, Si24 2.60"}, "loewdin_charges_e": {"Pb30": 0.07, "mean of all atoms": 0.04}, "gap_eV": {"r²SCAN+rVV10": 0.34, "HSE06-D3(BJ)": 0.69}, "band_edges_from_the_vacuum_eV": {"r²SCAN+rVV10": {"highest_filled": -5.25, "lowest_empty": -4.9}, "HSE06-D3(BJ)": {"highest_filled": -5.41, "lowest_empty": -4.71}}, "dipole_e_Å": -0.19, "positions_Å": "Si22 8.29 5.28 21.98; Si24 5.28 8.30 21.98; Pb30 6.85 6.86 20.49; Si38 5.30 5.30 19.14; Si40 8.36 8.36 19.09"}, {"state": "Pb in the sixth atomic layer", "formula": "PbSi₁₁₁H₁₆", "forms_relaxed_by_dft": 2, "bonded_neighbours_Å": {"Pb44": "Si52 2.57, Si36 2.58, Si38 2.58, Si54 2.59"}, "loewdin_charges_e": {"Pb44": 0.08, "mean of all atoms": 0.04}, "gap_eV": {"r²SCAN+rVV10": 0.4, "HSE06-D3(BJ)": 0.78}, "band_edges_from_the_vacuum_eV": {"r²SCAN+rVV10": {"highest_filled": -5.27, "lowest_empty": -4.86}, "HSE06-D3(BJ)": {"highest_filled": -5.45, "lowest_empty": -4.67}}, "dipole_e_Å": -0.16, "positions_Å": "Si36 8.22 2.52 19.37; Si38 5.28 5.54 19.38; Pb44 6.77 4.05 17.88; Si52 5.31 2.60 16.34; Si54 8.27 5.56 16.42"}, {"state": "Pb in the ninth atomic layer", "formula": "PbSi₁₁₁H₁₆", "forms_relaxed_by_dft": 2, "bonded_neighbours_Å": {"Pb70": "Si59 2.57, Si77 2.57, Si76 2.57, Si62 2.58"}, "loewdin_charges_e": {"Pb70": 0.08, "mean of all atoms": 0.04}, "gap_eV": {"r²SCAN+rVV10": 0.39, "HSE06-D3(BJ)": 0.77}, "band_edges_from_the_vacuum_eV": {"r²SCAN+rVV10": {"highest_filled": -5.26, "lowest_empty": -4.87}, "HSE06-D3(BJ)": {"highest_filled": -5.45, "lowest_empty": -4.68}}, "dipole_e_Å": -0.16, "positions_Å": "Si59 3.95 3.95 15.26; Si62 6.92 6.92 15.32; Pb70 5.44 5.44 13.81; Si76 6.92 3.96 12.30; Si77 3.96 6.92 12.30"}]}, "run_times": ["r²SCAN+rVV10 relaxation in our DFT code, with the learned potential PET-MAD choosing the steps, 16 runs (128 atoms): 69 to 432 s each on 16 vCPUs (AMD EPYC, Intel Xeon).", "r²SCAN+rVV10 single point in our DFT code, with a search for lower electronic states, 16 runs (128 atoms): 108 to 485 s each on 16 vCPUs (AMD EPYC, Intel Xeon).", "rev-vdW-DF2 single point in our DFT code, with a search for lower electronic states, 8 runs (128 atoms): 95 to 418 s each on 16 vCPUs (AMD EPYC, Intel Xeon).", "RPBE single point in our DFT code, with a search for lower electronic states, 8 runs (128 atoms): 74 to 243 s each on 16 vCPUs (AMD EPYC, AMD EPYC 9755, Intel Xeon).", "HSE06-D3(BJ) single point in our DFT code, with a search for lower electronic states, 8 runs (128 atoms): 19 to 20 s each on one H100."]}